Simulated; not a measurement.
{"formula": "ErGa2", "space_group": "P6/mmm", "property": "plasma frequency and Fermi velocity", "method": {"name": "r²SCAN", "program": "Our DFT code and BoltzTraP2 26.3.1", "known_error": "In our tests on 28 metals, its plasma frequencies missed the measured ones by 13% in the median and were mostly too high, most of all in the magnets Fe and FeSn, at 1.7 and 2.6 times the measured."}, "notes": ["BoltzTraP2 interpolated the bands from 270 irreducible k-points. The sums over the Fermi surface are at 300 K, without spin–orbit coupling. The plasma frequency is Drude's, unscreened. All electrons are taken to have one mean free path λ, which isn't calculated. Correlations that make electrons heavier are left out.", "The remaining notes are on the crystal's structure and ground state.", "Er is calculated as trivalent, with its 4f electrons held in the core, so their moment and levels are left out. Its PAW file is pslibrary's, regenerated with an added f projector that was set by agreement with VASP."], "caution": "The crystal's structure or ground state is in some doubt; see the notes after the results.", "values": {"plasma_frequency_eV": 5.04, "rms_fermi_velocity_1e5_m_per_s": 7.47, "resistivity_times_mean_free_path_1e-16_ohm_m2": 15.0, "lowest_plasma_frequency_eV": 4.38, "highest_plasma_frequency_eV": 5.34, "resistivity_times_mean_free_path_along_best_axis_1e-16_ohm_m2": 13.8, "resistivity_times_mean_free_path_along_worst_axis_1e-16_ohm_m2": 18.1}, "structure": {"cell": {"a": 4.152, "c": 4.053}, "sites": [["Er", "1a", 0, 0, 0], ["Ga", "2d", "1/3", "2/3", 0.5]], "relaxed_in": "r²SCAN", "starting_structure": "a measured one from the Crystallography Open Database"}, "ground_state": {"method": "r²SCAN", "program": "our DFT code", "energy_above_hull_meV_per_atom": 0, "magnetic_order_without_4f_moments": "none"}, "notes_on_the_results": {"notes": ["The plasma frequency is 5.34 eV in the ab plane and 4.38 along c, with a root mean square of 5.04. On their own k-mesh, these sums have 0.35 states per eV and atom at the Fermi level.", "The resistivity times λ is 13.8 × 10⁻¹⁶ Ω m² in the ab plane and 18.1 along c, with a harmonic mean of 15.0.", "The remaining notes are on the crystal's structure and ground state.", "Learned potentials relaxed some other structures of this formula and put them higher, and DFT didn't calculate them, so one may still be lower."]}, "run_times": {"this_property": ["Our DFT code, r²SCAN single point with band energies, 3 runs (3 atoms, 10×10×10 k-mesh): from 8 s (bands at 112 k-points) to 9 s (bands at 320 k-points) on 4 vCPUs (AMD EPYC), summing to 26 s.", "BoltzTraP2, band interpolation and Boltzmann transport, 2 runs (3 atoms, 3 bands): 11 s (270 irreducible k-points) and 13 s (112 irreducible k-points) on 4 vCPUs (AMD EPYC).", "Together these used 3.3 vCPU-minutes."]}}